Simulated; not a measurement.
{"formula": "Co21In2B6", "space_group": "Fm-3m", "property": "orbital make-up of the electronic states", "method": {"name": "r²SCAN, with Löwdin's projections of the states", "program": "our DFT code", "known_error": "In our tests on 61 crystals, our DFT code and VASP agreed within 0.05 eV on a centre and 1 point on a share nine times in ten, but another choice of orbitals often changes a share by 10 to 60% of itself, and typically moves a centre by 0.1 eV, or by 0.3 for an early metal's d and 0.7 for a metal's p."}, "notes": ["Our DFT code projects the states on free atoms' orbitals, made orthogonal by Löwdin's method, and our own script averages over energy, so counts and shares are approximate.", "A shell's centre is the mean energy of the middle 80% of its filled states, over all its element's atoms, and its marks are the means around their 10% and 90% points. Its count includes its share of the bonds, so a formally empty shell has one too.", "Energies are from the Fermi level, and states are counted down to −12 eV, or −17 for In 5s, In 5p and B 2p. A shell may have gaps between its marks, so its centre is a mean and needn't be a level. Weight in a distant band can pull a mark far out, and the centre too.", "Densities of states are of both spins, and are converged to about 5%, except beside narrow peaks and in dips. Those at the Fermi level are averaged over about 0.1 eV, so beside a steep edge they take in its tail.", "The rest of the states lies in shells that aren't named, such as most elements' outer s, or in no orbital, as between the atoms. Most metals' empty p shells aren't projected on, so their neighbours' counts and shares take in part of that weight.", "These states are calculated without spin–orbit coupling, which would split In 5p.", "The remaining notes are on the crystal's structure and ground state.", "r²SCAN puts the magnetic metals Cr, Fe and Co too low in energy beside many of their compounds, so one that has been made can seem unstable, most of all where that element is among its competing phases.", "r²SCAN can give a metal moments that are too large, or that the real one lacks, and can choose the wrong order."], "values": {"filled_shells": {"Co 3d": {"electrons_per_atom": 7.8, "centre_eV": -2.52, "lower_mark_eV": -4.8, "upper_mark_eV": -0.6}, "In 5s": {"electrons_per_atom": 1.2, "centre_eV": -7.08, "lower_mark_eV": -8.5, "upper_mark_eV": -3.6}, "In 5p": {"electrons_per_atom": 2.6, "centre_eV": -3.92, "lower_mark_eV": -7.3, "upper_mark_eV": -1.3}, "B 2p": {"electrons_per_atom": 2.9, "centre_eV": -4.63, "lower_mark_eV": -6.8, "upper_mark_eV": -1.7}}, "states_at_the_fermi_level_per_eV_per_atom": 0.85, "mean_states_per_eV_per_atom_in_ranges_from_the_fermi_level": {"−1.5 to 0 eV": 1.04, "−0.3 to 0 eV": 1.04, "0 to 0.3 eV": 0.97, "0 to 1.5 eV": 0.73}, "shares_at_the_fermi_level_percent": {"Co 3d": 85, "B 2p": 6, "In 5p": 2, "the rest": 7}, "states_at_the_fermi_level_per_eV_per_atom_of_its_element": {"Co 3d": 0.99, "In 5s": 0.056, "In 5p": 0.21, "B 2p": 0.26}}, "structure": {"cell": {"a": 10.538}, "sites": [["Co", "4a", 0, 0, 0], ["Co", "32f", 0.3877, 0.3877, 0.3877], ["Co", "48h", 0, 0.1707, 0.1707], ["In", "8c", 0.25, 0.25, 0.25], ["B", "24e", 0.2699, 0, 0]], "relaxed_in": "r²SCAN", "starting_structure": "a calculated one from the Materials Project"}, "ground_state": {"method": "r²SCAN", "program": "our DFT code", "energy_above_hull_meV_per_atom": 60, "magnetic_order": "ferromagnetic"}, "notes_on_the_results": {"notes": ["Within 1.5 eV of the Fermi level the density of states, per eV and atom and averaged over about 0.1 eV, is highest (1.41) at the lower end of that range. Within 1.5 eV of the Fermi level it is lowest (0.37) at the upper end of that range."]}, "run_times": {"this_property": ["Our DFT code, r²SCAN single point with density of states (29 atoms, 6×6×6 k-mesh, 11×11×11 k-mesh for the density of states, spin-polarised): 1.9 min on 16 vCPUs (AMD EPYC)."]}}